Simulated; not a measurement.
{"formula": "CuRuO4", "space_group": "I4_1/a", "property": "Mössbauer parameters", "of": {"nucleus": "99Ru"}, "method": {"name": "r²SCAN+rVV10", "program": "dft", "known_error": "In our tests its isomer shifts missed 11 measured ones by 0.06 mm/s on average, of a range of 1.9."}, "notes": ["The isomer shift is against Ru metal, from the density at the nucleus by a straight line that is fitted to the measured shifts of 11 sites. Four of those are complex ions, which we calculated in salts of our own choice. We haven't compared this nucleus's calculated couplings with measured ones."], "caution": "The crystal's structure or ground state is in some doubt; see the notes after the results.", "values": {"sites": {"Ru": {"isomer_shift_mm_per_s": 0.55, "quadrupole_coupling_mm_per_s": -0.35, "Vzz_1e21_V_per_m2": -4.48, "asymmetry": 0, "Vzz_axis": "along c"}}}, "structure": {"origin_choice": 2, "cell": {"a": 4.69, "c": 12.42}, "sites": [["Cu", "4a", 0, 0.25, 0.125], ["Ru", "4b", 0, 0.25, 0.625], ["O", "16f", 0.2067, -0.0003, 0.6946]], "relaxed_in": "r²SCAN+U+rVV10 (U = 3 eV on Cu)", "starting_structure": "a calculated one from the Alexandria database"}, "ground_state": {"method": "r²SCAN+U+rVV10", "program": "dft", "energy_above_hull_meV_per_atom": 153, "magnetic_order": "none"}, "notes_on_the_results": {"notes": ["The parameters are for atoms at rest. Velocities are for the γ ray of 89.4 keV. They are calculated without the U, on the structure that r²SCAN+U+rVV10 gave. The coupling is eQVzz, for the excited level's tabulated quadrupole moment Q of +231 mb (Stone, IAEA, INDC(NDS)-0833, 2021).", "By Löwdin's projections, Ru's d orbitals hold 5.95 electrons, and dxy + dx²−y² − (dxz + dyz)/2 − dz² is −0.38, with z along the axis of Vzz. These counts move charge from anions to cations, so they compare only between sites with like neighbours, and to about 0.03 electron. A positive imbalance makes Vzz more positive, but uneven p orbitals, which aren't counted, often outweigh it.", "The remaining notes are on the crystal's structure and ground state.", "The crystal's relaxation moved far from the starting structure.", "Another structure of this formula, one from Alexandria in space group Pnc2, lies 102 meV per atom below the crystal.", "The crystal comes out as a metal with its U, which suits insulators: a U favours moments, and an order of charges or orbitals that would open a gap can be missed."]}, "run_times": {"this_property": ["r²SCAN+rVV10 single point (12 atoms, 75 k-points): 8 s on 4 vCPUs (AMD EPYC).", "r²SCAN+rVV10 single point (12 atoms, 864 k-points): 9 s on 16 vCPUs (AMD EPYC).", "r²SCAN+rVV10 single point with electric field gradients, 2 runs (12 atoms): 13 s (1,600 k-points) and 16 s (864 k-points) on 16 vCPUs (AMD EPYC).", "r²SCAN+rVV10 single point (12 atoms, 864 k-points): 11 s on 16 vCPUs (AMD EPYC).", "Together these used 14 vCPU-minutes."]}}